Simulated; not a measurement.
{"material": "Ca(111) on TiB(210) (FeB structure)", "family": "metal films on borides", "design": {"metal": "Ca(111)", "substrate": "TiB(210)"}, "interface": "Ca(111) on TiB(210) (FeB structure)", "metal_structure": "fcc", "model": "A clean film on a clean face, at 0 K. It is strained to a common cell with at least six of its atoms to a layer, and never to a smaller one or a multiple of that, even where the two lattices match, so it usually meets the face at many different sites. The work of adhesion is the work to part them, or twice the metal's surface energy if that is less. The contact angle follows from it by the Young–Dupré equation.", "method": "r²SCAN+rVV10 with PAW at 450 eV, in the DFT code. The learned potential PET-MAD searched for the face's reconstruction and the film's placing, and DFT relaxed the lowest that it found, with the ceramic's lower half held and the film's outer layers rigid. There is no dipole correction. Each material's crystal and surface energy, and an insulator's band edges, were calculated once beforehand, and aren't among this design's timed runs.", "check_against_measurements": {"summary": "The work of adhesion was compared with published wetting, mostly read at second hand (Samsonov 1973, Passerone 2006 and 2007, and others). Nearly all is of liquid drops, whose works were divided by 0.78, the median ratio of the liquids' measured tensions to the calculated surface energies. On 18 pairs, changes were 1.21 J/m² off, against 1.36 for predicting none. All 18 were calculated to wet fully, though 13 were measured at over 90°, perhaps on oxidised faces. Each value is then twice the metal's surface energy, whatever the substrate. With one disputed pair, Cu on TiB₂, the method is no better than predicting no change. The height is unchecked. Those pairs are all on TiB₂, ZrB₂ and HfB₂, so the other borides are unchecked, as are films of Sb, Bi and compounds.", "properties": {"work of adhesion": {"bar": "missed, with an error in a change of 1.21 J/m² where at most 0.45 was allowed, and 55% of signs right where 80% were needed", "least_change_taken_as_resolved": "1.3 J/m²"}}}, "warnings": ["To fit the cell, the film is strained by over 7% in one direction, far more than a thick film would hold. The work to part is that strained film's, while the metal's surface energy, which sets the contact angle and caps the work of adhesion, is the unstrained one."], "work_of_adhesion_J_per_m2": 1.12, "work_to_part_J_per_m2": 2.07, "work_to_part_before_sides_relax_J_per_m2": 2.23, "work_to_part_by_PET_MAD_J_per_m2": 1.86, "given_back_as_sides_relax_J_per_m2": {"film": 0.09, "ceramic": 0.07}, "contact_angle_degrees": 0, "metal_surface_energy_J_per_m2": 0.56, "ceramic_surface_energy_mean_of_both_faces_J_per_m2": 3.15, "first_layer_above_highest_ceramic_atom_angstrom": 2.26, "first_layer_to_nearest_ceramic_atom": {"Ca–B": {"least_angstrom": 2.56, "mean_angstrom": 2.78, "film_atoms": 9, "film_atoms_near_the_least": 7, "near_means_within_angstrom": 0.35}, "Ca–Ti": {"least_angstrom": 3.02, "mean_angstrom": 3.2, "film_atoms": 9, "film_atoms_near_the_least": 7, "near_means_within_angstrom": 0.35}}, "in_the_top_angstrom_of_a_cell_of_the_bare_face": "4 B and 4 Ti", "area_angstrom2": 117.6, "film_principal_strains": [0.0694, -0.0836], "angle_as_laid_between_film_shortest_in_plane_bond_and_face_shortest_repeat_degrees": 15.1, "k_mesh": [3, 2, 1], "crystals": ["TiB is indexed in Pnma, with a = 6.091 Å, b = 3.044 Å, c = 4.550 Å, as DFT relaxed it. It started from the Crystallography Open Database's entry 9008946, which PET-MAD relaxed first."], "structure_relaxed_by_PET_MAD": {"cell_angstrom": [[-8.612, 4.55, 0.0], [-8.612, -9.1, 0.0], [0.0, 0.0, 30.102]], "elements": ["B", "B", "B", "B", "B", "B", "Ti", "Ti", "Ti", "Ti", "Ti", "Ti", "Ti", "Ti", "Ti", "Ti", "Ti", "Ti", "B", "B", "B", "B", "B", "B", "B", "B", "B", "B", "B", "B", "Ti", "Ti", "Ti", "Ti", "Ti", "Ti", "Ti", "Ti", "Ti", "Ti", "Ti", "Ti", "B", "B", "B", "B", "B", "B", "B", "B", "B", "B", "B", "B", "Ti", "Ti", "Ti", "Ti", "Ti", "Ti", "Ti", "Ti", "Ti", "Ti", "Ti", "Ti", "B", "B", "B", "B", "B", "B", "B", "B", "B", "B", "B", "B", "Ti", "Ti", "Ti", "Ti", "Ti", "Ti", "Ti", "Ti", "Ti", "Ti", "Ti", "Ti", "B", "B", "B", "B", "B", "B", "Ca", "Ca", "Ca", "Ca", "Ca", "Ca", "Ca", "Ca", "Ca", "Ca", "Ca", "Ca", "Ca", "Ca", "Ca", "Ca", "Ca", "Ca", "Ca", "Ca", "Ca", "Ca", "Ca", "Ca", "Ca", "Ca", "Ca", "Ca", "Ca", "Ca", "Ca", "Ca", "Ca", "Ca", "Ca", "Ca"], "positions_angstrom": [[-11.131, -2.766, 5.5], [-11.131, -7.316, 5.5], [-11.131, 1.784, 5.5], [-15.437, -4.058, 5.5], [-6.825, 0.492, 5.5], [-6.825, -4.058, 5.5], [-13.141, -3.98, 5.612], [-4.529, 0.57, 5.612], [-4.529, -3.98, 5.612], [-8.835, -2.845, 5.612], [-8.835, -7.394, 5.612], [-8.835, 1.705, 5.612], [-10.568, -0.565, 6.034], [-10.568, -5.115, 6.034], [-1.956, -0.565, 6.034], [-6.262, -6.26, 6.034], [-6.262, 2.84, 6.034], [-6.262, -1.71, 6.034], [-12.479, -1.845, 6.2], [-12.479, -6.395, 6.2], [-3.867, -1.845, 6.2], [-8.173, -4.98, 6.2], [-8.173, 4.12, 6.2], [-8.173, -0.43, 6.2], [-13.329, -2.724, 7.527], [-4.717, 1.826, 7.527], [-4.717, -2.724, 7.527], [-9.023, -4.101, 7.527], [-9.023, -8.651, 7.527], [-9.023, 0.449, 7.527], [-15.293, -3.989, 7.739], [-6.681, 0.561, 7.739], [-6.681, -3.989, 7.739], [-10.987, -2.836, 7.739], [-10.987, -7.386, 7.739], [-10.987, 1.714, 7.739], [-12.69, -0.557, 8.168], [-12.69, -5.107, 8.168], [-4.078, -0.557, 8.168], [-8.384, -6.268, 8.168], [-8.384, 2.832, 8.168], [-8.384, -1.718, 8.168], [-10.354, -0.454, 8.35], [-10.354, -5.004, 8.35], [-1.742, -0.454, 8.35], [-6.048, -6.37, 8.35], [-6.048, 2.729, 8.35], [-6.048, -1.82, 8.35], [-15.466, -2.73, 9.701], [-6.854, 1.82, 9.69], [-6.852, -2.727, 9.694], [-11.156, -4.092, 9.693], [-2.549, 0.456, 9.704], [-11.155, 0.456, 9.713], [-8.822, -4.0, 9.904], [-8.829, -8.537, 9.888], [-8.827, 0.558, 9.9], [-13.13, -2.828, 9.899], [-4.515, 1.722, 9.893], [-4.515, -2.827, 9.901], [-6.222, -5.11, 10.292], [-14.841, -5.102, 10.29], [-6.223, -0.556, 10.333], [-10.525, -1.716, 10.32], [-10.528, -6.268, 10.339], [-1.918, -1.715, 10.353], [-12.474, -0.458, 10.532], [-12.488, -4.996, 10.509], [-3.88, -0.445, 10.527], [-8.183, -6.375, 10.531], [-8.19, 2.719, 10.504], [-8.179, -1.819, 10.517], [-13.338, -4.12, 11.914], [-4.71, 0.447, 11.927], [-4.699, -4.136, 11.896], [-9.0, -2.707, 11.92], [-9.01, -7.265, 11.931], [-8.993, 1.852, 11.935], [-10.955, -3.985, 11.981], [-2.352, 0.55, 12.025], [-10.942, 0.551, 12.065], [-15.26, -2.83, 12.026], [-6.627, 1.733, 11.981], [-6.634, -2.845, 11.977], [-8.326, -5.098, 12.441], [-8.338, 4.013, 12.344], [-8.381, -0.525, 12.395], [-12.676, -1.754, 12.439], [-12.621, -6.236, 12.386], [-4.077, -1.716, 12.389], [-10.365, -1.795, 12.592], [-10.337, -6.297, 12.654], [-1.741, -1.76, 12.67], [-6.056, -5.058, 12.525], [-14.693, -5.114, 12.511], [-6.074, -0.501, 12.654], [-20.378, -6.738, 15.249], [-25.604, -2.639, 14.708], [-21.921, -3.572, 14.685], [-23.363, -9.756, 15.092], [-28.105, -5.688, 15.114], [-24.321, -6.343, 14.975], [-26.529, -12.406, 14.739], [-31.202, -8.787, 14.804], [-27.498, -9.109, 14.994], [-22.941, -4.784, 18.238], [-19.103, -5.2, 18.29], [-23.966, -1.231, 18.147], [-25.854, -7.784, 18.232], [-21.978, -8.292, 18.319], [-26.748, -4.205, 18.23], [-28.804, -10.832, 18.136], [-24.94, -11.325, 18.213], [-29.712, -7.288, 18.192], [-25.124, -2.995, 21.398], [-21.296, -3.5, 21.398], [-17.469, -4.006, 21.398], [-27.995, -6.028, 21.398], [-24.167, -6.533, 21.398], [-20.34, -7.039, 21.398], [-30.866, -9.061, 21.398], [-27.038, -9.567, 21.398], [-23.21, -10.072, 21.398], [-21.934, -5.691, 24.602], [-26.719, -1.646, 24.602], [-22.891, -2.152, 24.602], [-24.805, -8.724, 24.602], [-29.59, -4.68, 24.602], [-25.762, -5.185, 24.602], [-27.676, -11.757, 24.602], [-32.461, -7.713, 24.602], [-28.633, -8.218, 24.602]]}, "structure_relaxed_by_DFT": {"cell_angstrom": [[-8.612, 4.55, 0.0], [-8.612, -9.1, 0.0], [0.0, 0.0, 30.102]], "elements": ["B", "B", "B", "B", "B", "B", "Ti", "Ti", "Ti", "Ti", "Ti", "Ti", "Ti", "Ti", "Ti", "Ti", "Ti", "Ti", "B", "B", "B", "B", "B", "B", "B", "B", "B", "B", "B", "B", "Ti", "Ti", "Ti", "Ti", "Ti", "Ti", "Ti", "Ti", "Ti", "Ti", "Ti", "Ti", "B", "B", "B", "B", "B", "B", "B", "B", "B", "B", "B", "B", "Ti", "Ti", "Ti", "Ti", "Ti", "Ti", "Ti", "Ti", "Ti", "Ti", "Ti", "Ti", "B", "B", "B", "B", "B", "B", "B", "B", "B", "B", "B", "B", "Ti", "Ti", "Ti", "Ti", "Ti", "Ti", "Ti", "Ti", "Ti", "Ti", "Ti", "Ti", "B", "B", "B", "B", "B", "B", "Ca", "Ca", "Ca", "Ca", "Ca", "Ca", "Ca", "Ca", "Ca", "Ca", "Ca", "Ca", "Ca", "Ca", "Ca", "Ca", "Ca", "Ca", "Ca", "Ca", "Ca", "Ca", "Ca", "Ca", "Ca", "Ca", "Ca", "Ca", "Ca", "Ca", "Ca", "Ca", "Ca", "Ca", "Ca", "Ca"], "positions_angstrom": [[-11.131, -2.766, 5.5], [-11.131, -7.316, 5.5], [-11.131, 1.784, 5.5], [-15.437, -4.058, 5.5], [-6.825, 0.492, 5.5], [-6.825, -4.058, 5.5], [-13.141, -3.98, 5.612], [-4.529, 0.57, 5.612], [-4.529, -3.98, 5.612], [-8.835, -2.845, 5.612], [-8.835, -7.394, 5.612], [-8.835, 1.705, 5.612], [-10.568, -0.565, 6.034], [-10.568, -5.115, 6.034], [-1.956, -0.565, 6.034], [-6.262, -6.26, 6.034], [-6.262, 2.84, 6.034], [-6.262, -1.71, 6.034], [-12.479, -1.845, 6.2], [-12.479, -6.395, 6.2], [-3.867, -1.845, 6.2], [-8.173, -4.98, 6.2], [-8.173, 4.12, 6.2], [-8.173, -0.43, 6.2], [-13.329, -2.724, 7.527], [-4.717, 1.826, 7.527], [-4.717, -2.724, 7.527], [-9.023, -4.101, 7.527], [-9.023, -8.651, 7.527], [-9.023, 0.449, 7.527], [-15.293, -3.989, 7.739], [-6.681, 0.561, 7.739], [-6.681, -3.989, 7.739], [-10.987, -2.836, 7.739], [-10.987, -7.386, 7.739], [-10.987, 1.714, 7.739], [-12.69, -0.557, 8.168], [-12.69, -5.107, 8.168], [-4.078, -0.557, 8.168], [-8.384, -6.268, 8.168], [-8.384, 2.832, 8.168], [-8.384, -1.718, 8.168], [-10.354, -0.454, 8.35], [-10.354, -5.004, 8.35], [-1.742, -0.454, 8.35], [-6.048, -6.37, 8.35], [-6.048, 2.729, 8.35], [-6.048, -1.82, 8.35], [-15.485, -2.728, 9.694], [-6.873, 1.821, 9.684], [-6.869, -2.724, 9.695], [-11.176, -4.099, 9.688], [-2.567, 0.455, 9.698], [-11.172, 0.453, 9.708], [-8.857, -3.984, 9.911], [-8.866, -8.529, 9.893], [-8.864, 0.566, 9.905], [-13.166, -2.84, 9.908], [-4.557, 1.71, 9.898], [-4.549, -2.837, 9.917], [-6.25, -5.112, 10.302], [-14.874, -5.104, 10.295], [-6.251, -0.555, 10.341], [-10.552, -1.716, 10.333], [-10.562, -6.266, 10.347], [-1.946, -1.711, 10.366], [-12.502, -0.459, 10.529], [-12.522, -5.0, 10.51], [-3.904, -0.44, 10.528], [-8.21, -6.375, 10.528], [-8.213, 2.726, 10.5], [-8.204, -1.823, 10.518], [-13.359, -4.131, 11.9], [-4.727, 0.438, 11.922], [-4.722, -4.148, 11.872], [-9.025, -2.705, 11.898], [-9.036, -7.256, 11.921], [-9.004, 1.863, 11.924], [-10.972, -3.99, 11.958], [-2.362, 0.554, 11.999], [-10.955, 0.554, 12.035], [-15.272, -2.832, 11.992], [-6.657, 1.722, 11.957], [-6.64, -2.844, 11.98], [-8.332, -5.092, 12.419], [-8.339, 4.023, 12.345], [-8.385, -0.533, 12.395], [-12.676, -1.752, 12.439], [-12.637, -6.258, 12.38], [-4.069, -1.733, 12.38], [-10.377, -1.803, 12.608], [-10.36, -6.276, 12.645], [-1.756, -1.767, 12.669], [-6.071, -5.07, 12.518], [-14.706, -5.124, 12.526], [-6.09, -0.499, 12.653], [-20.351, -6.7, 15.222], [-25.584, -2.616, 14.708], [-21.921, -3.572, 14.7], [-23.342, -9.683, 15.095], [-28.11, -5.615, 15.13], [-24.33, -6.253, 15.007], [-26.543, -12.347, 14.738], [-31.192, -8.741, 14.793], [-27.516, -9.031, 14.969], [-22.918, -4.773, 18.238], [-19.076, -5.194, 18.263], [-23.964, -1.222, 18.118], [-25.846, -7.783, 18.201], [-21.953, -8.275, 18.286], [-26.717, -4.188, 18.209], [-28.811, -10.844, 18.068], [-24.946, -11.316, 18.172], [-29.707, -7.28, 18.155], [-25.11, -2.995, 21.371], [-21.283, -3.5, 21.371], [-17.455, -4.006, 21.371], [-27.981, -6.028, 21.371], [-24.153, -6.534, 21.371], [-20.326, -7.039, 21.371], [-30.852, -9.061, 21.371], [-27.024, -9.567, 21.371], [-23.196, -10.072, 21.371], [-21.92, -5.691, 24.574], [-26.705, -1.647, 24.574], [-22.878, -2.152, 24.574], [-24.791, -8.724, 24.574], [-29.576, -4.68, 24.574], [-25.748, -5.186, 24.574], [-27.662, -11.758, 24.574], [-32.447, -7.713, 24.574], [-28.619, -8.219, 24.574]]}, "work_of_adhesion_is_capped": "The calculated work to part is larger than the metal's own work of cohesion, so the work of adhesion is the latter. The work to part is the interface's, and a margin of under about 0.1 J/m² doesn't settle which would break first.", "run_times": ["search of a film's placings with PET-MAD (132 atoms): 92 s on 16 vCPUs (AMD EPYC).", "r²SCAN+rVV10 relaxation of a slab, 5 runs (36 to 132 atoms): 32 to 279 s each on 16 vCPUs (AMD EPYC, Intel Xeon)."]}